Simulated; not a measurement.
{"formula": "PaRuB4", "space_group": "Cmmm", "property": "Bader charges", "method": {"name": "r²SCAN, with Bader's analysis of the density", "program": "our DFT code", "known_error": "In our tests on over 100 crystals, our DFT code's and VASP's mean charges of an element differed by 0.01 e in the median, and by about 0.3 e at most, in perchlorates, where our DFT code's match a calculation with all the electrons."}, "notes": ["A Bader charge is not an oxidation state: in a salt it's usually smaller, and in an alloy it also counts how the atoms share the space.", "Our own script averages the atoms' charges, and gives any maximum of the density on a bond between two like atoms of a non-metal or metalloid to those atoms.", "Electrons between the atoms, as in an electride, count as an atom's unless the density has a maximum there.", "The values leave out spin–orbit coupling.", "The remaining notes are on the crystal's structure and ground state.", "Few compounds of Pa have been made, so a missing competing phase is likelier than usual.", "DFT can miss strong correlation in the 5f bands of protactinium, so the real states at the Fermi level may be quite different."], "structure": {"cell": {"a": 7.339, "b": 9.412, "c": 3.597}, "sites": [["Pa", "4i", 0, 0.1999, 0], ["Ru", "4g", 0.311, 0, 0], ["B", "4h", 0.1222, 0, 0.5], ["B", "4j", 0, 0.4089, 0.5], ["B", "8q", 0.2229, 0.3417, 0.5]], "relaxed_in": "r²SCAN", "starting_structure": "a calculated one from the Alexandria database"}, "values": {"mean_charges_e": {"Pa": 1.9, "Ru": -0.01, "B": -0.47}, "mean_basin_volumes_Å3": {"Pa": 16.8, "Ru": 13.6, "B": 7.9}}, "ground_state": {"method": "r²SCAN", "program": "our DFT code", "energy_above_hull_meV_per_atom": 0, "magnetic_order": "none"}, "run_times": {"this_property": ["Our DFT code, r²SCAN single point with Bader charges (12 atoms, 686 k-points): 1.9 min on 4 vCPUs (Intel Xeon)."]}}